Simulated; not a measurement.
{"formula": "LaY2Pd9", "space_group": "R-3m", "property": "plasma frequency and Fermi velocity", "method": {"name": "r²SCAN", "program": "The DFT code and BoltzTraP2 26.3.1", "known_error": "In our tests on 28 metals, its plasma frequencies missed the measured ones by 13% in the median and were mostly too high, most of all in the magnets Fe and FeSn, at 1.7 and 2.6 times the measured."}, "notes": ["BoltzTraP2 interpolated the bands from 663 irreducible k-points. The sums over the Fermi surface are at 300 K, without spin–orbit coupling. The plasma frequency is Drude's, unscreened. All electrons are taken to have one mean free path λ, which isn't calculated. Correlations that make electrons heavier are left out."], "caution": "The crystal's structure or ground state is in some doubt; see the notes after the results.", "structure": {"cell": {"a": 5.367, "c": 26.701}, "sites": [["La", "3a", 0, 0, 0], ["Y", "6c", 0, 0, 0.1397], ["Pd", "3b", 0, 0, 0.5], ["Pd", "6c", 0, 0, 0.3334], ["Pd", "18h", 0.1648, 0.8352, 0.2474]], "relaxed_in": "r²SCAN", "starting_structure": "a guess, made by putting other elements into a known structure and scaling its cell"}, "values": {"plasma_frequency_eV": 2.96, "rms_fermi_velocity_1e5_m_per_s": 3.59, "resistivity_times_mean_free_path_1e-16_ohm_m2": 22.2, "lowest_plasma_frequency_eV": 2.59, "highest_plasma_frequency_eV": 3.13, "resistivity_times_mean_free_path_along_best_axis_1e-16_ohm_m2": 20.5, "resistivity_times_mean_free_path_along_worst_axis_1e-16_ohm_m2": 26.8}, "ground_state": {"method": "r²SCAN", "program": "dft", "energy_above_hull_meV_per_atom": 102, "magnetic_order": "none"}, "notes_on_the_results": {"notes": ["The plasma frequency is 3.13 eV in the ab plane and 2.59 along c, with a root mean square of 2.96. On their own k-mesh, these sums have 0.48 states per eV and atom at the Fermi level.", "The resistivity times λ is 20.5 × 10⁻¹⁶ Ω m² in the ab plane and 26.8 along c, with a harmonic mean of 22.2.", "The remaining notes are on the crystal's structure and ground state.", "Another structure of this formula, one from Alexandria in space group P4/mmm, lies 100 meV per atom below the crystal."]}, "run_times": {"this_property": ["r²SCAN single point with band energies (12 atoms, 242 k-points, bands at 48 k-points): 36 s on 4 vCPUs (Intel Xeon).", "r²SCAN single point with band energies, 6 runs (12 atoms, 242 k-points): from 17 s (bands at 98 k-points) to 85 s (bands at 663 k-points) on 16 vCPUs (Intel Xeon), summing to 4.9 min.", "BoltzTraP2, band interpolation and Boltzmann transport, 4 runs (12 atoms, 8 bands): from 4 s (98 irreducible k-points) to 9 s (663 irreducible k-points) on 4 vCPUs (AMD EPYC), summing to 23 s.", "Together these used 82 vCPU-minutes."]}}